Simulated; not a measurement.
{"formula": "FeSe", "space_group": "P4/nmm", "property": "relaxed structure and ground state", "method": {"name": "r²SCAN+D3", "program": "dft", "in_general": "The crystal is relaxed with density functional theory in a plane-wave PAW code, using r²SCAN+D3, with spin. That is r²SCAN, a meta-GGA functional, with the D3(BJ) correction for dispersion forces. DFT starts from a learned potential's guess (PET-MAD or PET-OMat) where that lies near the starting structure, and from the starting structure too where the guess goes far. A few collinear magnetic orders are tried wherever a moment survives, and the relaxation keeps the starting symmetry unless such an order lowers it. All this is at 0 K, for perfectly ordered crystals, without zero-point energy, spin–orbit coupling or a Hubbard U. D3 adds an attraction between pairs of atoms, whose strength goes by their elements and their numbers of neighbours. It is used with Becke–Johnson damping and without its three-body term. D4 has one, but its pair terms differ too, since they depend on charges and have other fitted numbers. In the binding between layers, chains or molecules, that difference outweighed the triples in about half of 38 crystals that we compared. For some elements the pairs' strength can change abruptly with the number of neighbours, which put steps of up to 75 meV per atom in the energies of their measured crystals as we scaled the cells. Such steps turned up with Cr, Mn, Fe, Co, Ni, Ge, Mo, Tc, Ru, Pd, In, Sn, W, Re, Tl and Pb, though seldom with some of them."}, "notes": ["The dispersion term of r²SCAN+D3 can change abruptly with an atom's number of neighbours. As we scaled measured crystals' cells, this put steps of up to 43 meV per atom in the energies of some with Fe. We didn't check this crystal or its elements' references for such a step. One could make its cell and energy wrong."], "values": {"volume_Å3_per_atom": 21.09, "density_g_per_cm3": 5.31, "formation_energy_eV_per_atom": -0.39, "band_gap_eV": 0.63, "least_direct_gap_eV": 0.66, "magnetic_order": "antiferromagnetic", "net_spin_moment_μB_per_formula_unit": 0.0, "largest_atomic_spin_moment_μB": 3.05}, "structure": {"origin_choice": 2, "cell": {"a": 3.912, "c": 5.51}, "sites": [["Fe", "2a", 0.75, 0.25, 0], ["Se", "2c", 0.25, 0.25, 0.2596]], "relaxed_in": "r²SCAN+D3", "starting_structure": "a measured one from the Crystallography Open Database", "before_relaxation": {"space_group": "P4/nmm", "origin_choice": 2, "cell": {"a": 3.774, "c": 5.522}, "sites": [["Fe", "2a", 0.75, 0.25, 0], ["Se", "2c", 0.25, 0.25, 0.2653]]}}, "measured": ["Measured at 295 K: a = 3.774 Å and c = 5.522 Å (Greenfield et al., Chemistry of Materials, 2014; COD 4002152). The relaxed volume is 7.2% larger. In the measured cell, the relaxed fractional coordinates put every atom within 0.04 Å of its measured place."], "notes_on_the_results": {"notes": ["Relaxed FeSe: space group P4/nmm, 4 atoms in the primitive cell, 21.09 Å³ per atom, 5.31 g/cm³", "Neighbours: Fe has 4 Se at 2.42 Å and 4 Fe at 2.77 Å [FeSe₄ tetrahedron]. Se has 4 Fe at 2.42 Å.", "The strongest bonds, judged by their lengths, form layers, and the shortest contact between those is Se–Se at 3.83 Å.", "DFT ends in this structure both from the starting structure and from a learned potential's guess.", "Formation energy: −0.390 eV per atom, from ferromagnetic bcc Fe (space group Im-3m) and trigonal Se (space group P3_121).", "Magnetism: antiferromagnetic, with no net moment. Spins are opposed in half of the Fe–Fe pairs at 2.77 Å and in all at 3.91 Å. The spins form alternating (111) layers, 2.5 Å apart. The moments within atomic spheres, whose radii are about 0.4 of each atom's shortest bond and so grow with it, are Fe ±3.05 μB.", "This is the lowest state found from 13 collinear starts. On the structure relaxed from parallel spins, rougher runs with fewer k-points give the states these energies in meV per Fe, by the share of Fe–Fe pairs that are opposed: this order (half at 2.76 Å, all at 3.90 Å and all at 5.64 Å), −297; half at 2.76 Å, all at 3.90 Å and half at 5.64 Å, −296; half at 2.76 Å, all at 3.90 Å and none at 5.64 Å, −295; half at 2.76 Å, 3/4 at 3.90 Å and all at 5.64 Å, −272; all at 2.76 Å, none at 3.90 Å and none at 5.64 Å, −88; parallel, 0. With each relaxed and with the full k-points, this state lies 343 meV per Fe below parallel spins. The list leaves out further states, from −271 up. In the list, the state at 0 is a metal.", "This order strains the crystal by up to 2.6%, which is averaged out in the structure above.", "Band gap (r²SCAN+D3): 0.63 eV, indirect. The least direct gap is 0.66 eV. That is in the zone of the magnetic cell, which is twice as large as the crystal's primitive cell and folds its bands."]}, "run_times": {"this_calculation": ["r²SCAN+D3 single point, 35 runs: from 3 s (4 atoms, 392 k-points, light settings) to 22 s (8 atoms, 216 k-points, spin-polarised, light settings) on 4 vCPUs, summing to 4.4 min.", "r²SCAN+D3 single point, 9 runs (spin-polarised, light settings): from 6 s (16 atoms, 100 k-points) to 42 s (16 atoms, 128 k-points) on 16 vCPUs, summing to 2.5 min.", "r²SCAN+D3 relaxation, 8 runs (4 atoms): from 8 s (500 k-points, 4 steps) to 57 s (490 k-points, spin-polarised, 12 steps) on 4 vCPUs, summing to 2.9 min.", "r²SCAN+D3 relaxation, 22 runs (spin-polarised): from 4 s (8 atoms, 128 k-points, 2 steps) to 53 s (8 atoms, 600 k-points, 5 steps) on 16 vCPUs, summing to 6.7 min.", "r²SCAN+D3 single point (16 atoms, 128 k-points, spin-polarised, light settings): 56 s on 16 vCPUs (Intel Xeon).", "r²SCAN+D3 single point with band energies, 2 runs (8 atoms, 245 k-points, spin-polarised): 6 s (bands at 37 k-points) and 12 s (bands at 143 k-points) on 16 vCPUs (AMD EPYC).", "r²SCAN+D3 single point with band energies (8 atoms, 245 k-points, bands at 15 k-points, spin-polarised): 11 s on 4 vCPUs (AMD EPYC).", "s-dftd3, D3 dispersion energies at several volumes (4 atoms): 1 s on 4 vCPUs (Intel Xeon).", "Together these used 3.3 vCPU-hours."]}}